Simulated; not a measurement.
{"formula": "SrZrIr2Al", "space_group": "I-4m2", "property": "optical response and colour of a metal", "method": {"name": "r²SCAN", "program": "dft", "known_error": "In our tests on 21 metals, its reflectance near 633 nm missed the measured one by 4 percentage points in the median, but by 19 to 28 in copper, TiN and AuAl₂, and in an earlier test by 38 in VN."}, "notes": ["The spectrum is that of independent particles, without local fields or spin–orbit coupling. The free electrons' damping isn't calculated, but taken as 0.1 eV. The transitions between bands are smeared by 0.1 eV, and their lifetimes, which would smooth peaks and dips, are left out.", "A reflectance is a flat surface's at normal incidence, and the colour is that of its mirror reflection in daylight. They and ε are means over polarisations. The film is free-standing and has that mean ε, and the sunlight is AM1.5G. The sphere is far smaller than the wavelength, and a value for a range is a mean over photon energy. The dip is the lowest clear local minimum from 390 to 750 nm, and its place is only rough.", "The lowest plasmon is taken as the first energy at which ε₁ rises through zero with an ε₂ under 2, or under 5 if that zero is sharp. The strongest peak of energy loss can lie far higher. Over 8 eV ε₁ often grazes zero, so the plasmon can be many eV wide, and another zero could have counted. Its energy hasn't been tested against measurement."], "values": {"unscreened_plasma_energy_of_free_electrons_eV": 3.41, "least_unscreened_plasma_energy_over_polarisations_eV": 3.22, "polarisation_of_plasmon_and_onset": "none, as they are those of the mean ε", "lowest_plasmon_eV": 14.2, "interband_onset_eV": null, "reflectance_percent": {"450 nm": 50, "550 nm": 45, "633 nm": 48, "650 nm": 47}, "permittivity_at_633_nm": {"ε1": 8.2, "ε2": 20}, "dip_in_reflectance": {"wavelength_nm": 520, "reflectance_percent": 44}, "interband_ε2": {"0.5 eV": 58, "0.75 eV": 27, "1 eV": 24, "1.25 eV": 21, "1.5 eV": 16, "2 eV": 21, "3 eV": 11, "5 eV": 9.1}, "colour_CIELAB": {"L*": 74, "a*": 4, "b*": -2, "C*": 5}, "sunlight_absorbed_by_an_opaque_piece_percent": 49, "daylight_through_a_10_nm_film_percent": 26, "width_of_hyperbolic_range_eV": 0.0, "absorption_of_a_small_sphere_in_water_um2_per_um3": {"400 to 700 nm": 14, "700 to 1350 nm": 6.7}, "mean_interband_ε2_from_800_to_2500_nm": 26}, "structure": {"cell": {"a": 4.297, "c": 11.367}, "sites": [["Sr", "2a", 0, 0, 0], ["Zr", "2c", 0, 0.5, 0.25], ["Ir", "4e", 0, 0, 0.3851], ["Al", "2d", 0, 0.5, 0.75]], "relaxed_in": "r²SCAN", "starting_structure": "a calculated one from the Alexandria database"}, "ground_state": {"method": "r²SCAN", "program": "dft", "energy_above_hull_meV_per_atom": 35, "magnetic_order": "none"}, "notes_on_the_results": {"notes": ["The free electrons' plasma energy is 3.41 eV (3.5 across c and 3.2 along c). The mean ε₁ first rises through zero at 0.91 eV, but with an ε₂ of 25 that is too damped to count as a plasmon. The lowest zero that is sharp, or has little loss, is the plasmon at 14.20 eV.", "Up to 8 eV, the mean ε₂ of the transitions between bands has local peaks of 67 at 0.4 eV and 21 at 2.0 eV. It is already over 1 at 0.3 eV, the lowest energy that is looked at, so no onset is given. A clear window, in which it stays under 1 just above the plasmon, is looked for only where the plasmon lies under 5 eV.", "At 633 nm, by axis, ε is 5.0 + 15i across c and 15 + 30i along c. Depending on the polarisation, it reflects 45% across c and 55% along c, a contrast of 10 points.", "The absorption of a small sphere of it in water has no strong, clear peak between 0.5 and 5 eV, but rises to 54 μm² per μm³ by 5 eV. The sphere's plasmon needs ε₁ near −3.5 and a small ε₂.", "From 2.54 eV to 3.36 eV, ε₁ is negative for one polarisation and positive for another, and that is the widest of several such stretches. But to count as hyperbolic it has to be larger in size than ε₂ in both, and no such range is 0.05 eV wide. Within that stretch it comes nearest at 2.97 eV, where ε is 3.1 + 10i across c and −4.4 + 14i along c."]}, "run_times": {"this_property": ["r²SCAN single point with independent-particle optics (5 atoms, 576 k-points, 82 bands, k·p interpolation between the k-points): 47 s on 4 vCPUs (AMD EPYC)."]}}